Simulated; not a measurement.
{"film": "amorphous In–Zn oxide (In:Zn = 1:2)", "defect": "an oxygen vacancy", "method": "Plane-wave PAW DFT in VASP 6.6.1, with the potentials In_d, Ga_d_GW, Zn, O and H, at 450 eV, in a periodic amorphous cell of about 72 metal atoms, made self-consistent at the one k-point (¼, ¼, ¼). Each run begins with a rough one in PBEsol, which in a charged cell gives a BRMIX warning, as it starts from neutral atoms. Every run is a single point at a structure that r²SCAN relaxed in our DFT code, in a cell that a learned potential had quenched. A defect's structure is a minimum from a search about one site. It needn't be the lowest there, nor its charge the stable one. The cell has one defect for about 100 O, and a uniform background cancels any charge. Its O are matched to the perfect film's by the least movement, which also names any vacant site, and a distance from the defect is from the nearest of that site and its H. r²SCAN and LAK are meta-GGAs, and HSE06 is a screened hybrid. A shift is a core electron's binding energy, as XPS sees it, less its element's mean in the perfect cell. An initial-state shift has no hole, and is that of the depth of r²SCAN's 1s level, for the metals too. A shift with the hole comes from the cost in total energy of taking an electron from one atom's O 1s, In 3d, Ga 2p or Zn 2p shell and out of the cell, while the valence electrons relax, without spin, and the atoms and the other core electrons are held. That cost less the 1s level's depth is set against its mean over eight O, or two atoms of that metal, drawn at random from the perfect cell, and the difference is added to the initial-state shift. A defect's cell is aligned with the perfect one on the levels of the half of the atoms that lie furthest from the defect. The atoms described are any hydroxyl's O, the nearest metal to any H on metal and, where electrons are trapped, the nearby metal or pair of metals whose spheres gain most s electrons in r²SCAN. Beside an H, those must also match the metals that hold the electrons in our DFT code. If that leaves no O or no metal, the most changed one is added, which is that within 4 Å whose 1s level the defect moves most, up or down. In, Ga and Zn count as bonded to O within 2.65, 2.35 and 2.5 Å, and to H within 2.45, 2.2 and 2.25, and H to O within 1.3.", "film's_making": "The film is modelled by 7 cubic, periodic and stoichiometric cells of 156 atoms, with no surface and no hydrogen of their own. A learned potential cooled each from a melt, at 10 K/ps from 1,900 to 700 K, at no pressure. 1 more of this film's cells was dropped for beginning to crystallise. r²SCAN relaxed the cells to zero pressure, though a cube keeps a shear stress of about 1 GPa, and aged them: it put a vacancy (neutral, and +2) or a proton at each O, or a hydride beside each metal atom, relaxed, undid that and relaxed again, and kept any form that was over 0.04 eV lower with no O–O or metal–metal bond. A wider search can still find lower ones. A sputtered or ALD film isn't made so, and its structure may differ.", "known_errors": "An initial-state shift can have the wrong sign beside a defect: in our first 450 or so defects, r²SCAN's hole added 0.4 to 1.0 eV at a hydroxyl, and took 0.3 to 1.0 eV from a metal with trapped electrons, 0.2 ± 0.1 from a hydride's metal and 0.1 ± 0.2 from an O beside a vacancy. Beside a charged defect that was alone, with no free carriers, the shifts would be roughly 0.2 eV higher for each positive charge and lower for each negative one, which can be 100% of them, and that isn't added. The few drawn atoms leave the zero of the shifts with a hole unsure by about 0.04 eV, or 8% of a shift of 0.5 eV. In five defects' cells, a cutoff of 600 eV or four k-points moved r²SCAN's shifts by at most 0.01 eV, or 2% of their mean size. Between gases, such shifts were within about 5% of those of PySCF with all electrons, though each metal had only two or three gases. No larger cell was tried, and no second code has repeated a film.", "lab_check": "Against hydroxyls' measured O 1s shifts in eight crystalline hydroxides and oxyhydroxides, r²SCAN's were 14% (0.16 eV) off on average, mostly too small, which passes our bar of 25%. LAK's and HSE06's were 12% off. In amorphous InGaZnO₄, ZnGa₂O₄ and ZnAl₂O₄, seven separations of O 1s from a metal's line, less the same in that metal's own oxide, were 92% (0.23 eV) off in r²SCAN, which misses that bar, though the sources themselves scatter by 0.1 to 0.3 eV. The shifts of metal–metal bonds in GaSe and InSe had the right sign and were 33% too small, but are too few for a test. No shift at a vacancy or a hydride was checked.", "series": "XPS shifts: oxygen vacancies in amorphous In–Zn oxide (In:Zn = 1:2)", "cell": {"name": "cell 7, site 91", "atoms_with_no_defect": "In24 Zn48 O84", "side_Å": 12.44, "film's_density_g/cm³": 6.17}, "charge": "+2", "metals_about_the_vacant_site_in_the_perfect_film": "Zn4", "atoms_within_4_Å_of_the_defect_or_described_below,_by_their_numbers_in_this_cell,_xyz_in_Å": "the vacant site: 0.00 0.00 0.00; Zn 41: 1.69 -0.81 -0.77; Zn 27: -0.46 -2.31 0.03; O 89: 2.07 -0.38 1.19; O 149: 0.19 -1.65 -1.82; O 108: -2.24 -1.47 -0.11; Zn 36: -2.67 0.28 0.61; Zn 31: 1.25 2.27 -1.05; O 107: 2.38 0.83 -1.59; O 80: -2.26 1.96 -0.23; O 130: 0.11 -2.24 2.04; O 85: 0.87 2.86 0.74; Zn 62: 2.15 1.61 1.51; In 12: 1.11 -0.56 3.06; Zn 54: -0.36 -0.58 -3.27; Zn 57: -1.15 3.12 0.82; O 151: -2.11 0.12 -2.81; O 113: 2.39 -2.61 -0.51; O 90: -0.35 0.91 3.48; O 104: 0.00 2.76 -2.36; Zn 61: -1.70 -1.84 2.68; O 154: -2.73 -0.19 2.50; In 15: -2.15 2.27 -2.37", "about_this_form": ["The film doesn't go back once this defect is undone, so its changes include a lasting rearrangement."], "atoms": [{"line": "O 1s of atom 130", "is": "the most changed O within 4 Å", "neighbours_(and_how_many_O_each_metal_has)": "Zn at 1.96 Å (4 O), Zn at 2.09 Å (4 O), Zn at 2.10 Å (4 O), In at 2.21 Å (5 O)", "from_the_defect_Å": 3.03, "in_the_perfect_film": "Zn at 1.92 Å (4 O), Zn at 1.94 Å (4 O), In at 2.15 Å (6 O)", "moved_from_there_Å": 0.57, "initial-state_shift_in_r²SCAN_eV": 0.45, "of_which_the_change_from_the_perfect_film_eV": 0.94, "shift_with_the_hole_eV": {"r²SCAN": 0.32, "LAK": 0.32, "HSE06": 0.32}}, {"line": "Zn 2p of atom 31", "is": "the most changed metal within 4 Å", "neighbours": "O at 1.87, 1.91 and 1.93 Å; nearest metal Zn at 2.79 Å", "from_the_defect_Å": 2.8, "in_the_perfect_film": "O at 1.89, 2.00, 2.01 and 2.03 Å; nearest metal Zn at 2.60 Å", "moved_from_there_Å": 0.81, "initial-state_shift_in_r²SCAN_eV": 0.99, "of_which_the_change_from_the_perfect_film_eV": 1.03, "shift_with_the_hole_eV": {"r²SCAN": 0.92, "LAK": 0.95, "HSE06": 0.98}}], "other_atoms_within_4_Å": {"columns": "the atom (and its neighbours), its distance from the defect in Å, its initial-state shift in r²SCAN, and the change in that from the perfect film, in eV", "rows": ["Zn 41 (4 O) 2.02 0.45 0.35", "Zn 27 (4 O, was 5 O) 2.35 0.40 0.57", "O 89 (InZn3) 2.42 0.36 0.39", "O 149 (InZn3) 2.46 0.08 0.45", "O 108 (InZn3) 2.68 0.42 0.37", "Zn 36 (4 O) 2.76 0.17 0.38", "O 107 (Zn4) 2.98 0.80 0.40", "O 80 (InZn3) 3.00 0.34 0.09", "O 85 (InZn3) 3.08 0.86 0.59", "Zn 62 (4 O) 3.08 0.22 0.15", "In 12 (5 O, was 6 O) 3.31 0.44 0.38", "Zn 54 (3 O, was 4 O) 3.34 0.65 0.71", "Zn 57 (4 O) 3.42 0.03 0.01", "O 151 (In2Zn2) 3.52 0.32 0.32", "O 113 (InZn3, was InZn4) 3.58 -0.17 -0.30", "O 90 (In2Zn2) 3.61 -0.15 0.48", "O 104 (In2Zn2) 3.63 0.36 0.25", "Zn 61 (4 O) 3.67 0.03 0.21", "O 154 (InZn3) 3.71 0.05 -0.02", "In 15 (6 O) 3.93 -0.13 0.05"]}, "initial-state_shifts_in_r²SCAN_of_the_cell's_83_O": {"mean_change_from_the_perfect_film_of_the_12_within_4_Å_eV": 0.33, "greatest_eV": {"here": 0.86, "at_the_same_sites_in_the_perfect_film": 0.58}, "number_over_+0.8_eV": {"here": 2, "at_the_same_sites_in_the_perfect_film": 0}}, "rough_addition_to_the_shifts_beside_the_defect_if_it_were_alone,_with_no_background_or_free_carriers,_as_a_point_charge_in_the_film's_calculated_static_permittivity_eV": 0.38, "mean_seconds_for_one_hole_on_16_vCPUs,_with_the_last_two_starting_from_r²SCAN's_orbitals": {"the start in PBEsol": 178, "r²SCAN": 342, "LAK": 289, "HSE06": 1732}, "run_times": ["r²SCAN ground state, with core levels and field gradients, in VASP, 2 runs (155 to 156 atoms): 590 to 621 s each on 16 vCPUs (AMD EPYC).", "single points with a core hole in r²SCAN, then LAK, then HSE06, in VASP, 2 runs (155 atoms): 2,511 to 2,575 s each on 16 vCPUs (Intel Xeon).", "LAK ground state, with core levels and field gradients, in VASP (155 atoms): 574 s on 16 vCPUs (AMD EPYC).", "HSE06 ground state, with core levels and field gradients, in VASP (155 atoms): 3,149 s on 16 vCPUs (Intel Xeon)."]}